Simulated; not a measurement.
{"formula": "Sr3LaV4O12", "space_group": "I4/m", "property": "altermagnetism and spin splitting", "method": {"name": "r²SCAN+U (U = 1 eV on V)", "program": "dft", "known_error": "Its classing of a given order agreed with a second analysis for all 137 antiferromagnets in our tests, so it is as sure as the calculated order and structure."}, "notes": ["The remaining notes are on the crystal's structure and ground state.", "r²SCAN+U can choose the wrong magnetic order, or give one to a crystal that really has none.", "A U can give moments to a compound with one d electron that really has none, as it does the metal SrVO₃, and VO₂, whose ions really pair.", "With a U, an order of the d orbitals can distort a crystal far more than it really does."], "caution": "The crystal's structure or ground state is in some doubt; see the notes after the results.", "values": {"is_altermagnet": false, "largest_spin_moment_within_a_sphere_μB": 0.94, "best_other_order_less_best_altermagnet_meV_per_magnetic_atom": -36}, "structure": {"cell": {"a": 7.68, "c": 7.854}, "sites": [["Sr", "2a", 0, 0, 0], ["Sr", "4c", 0, 0.5, 0], ["La", "2b", 0, 0, 0.5], ["V", "8f", 0.25, 0.25, 0.25], ["O", "8h", 0.2624, 0.2644, 0], ["O", "16i", 0.0065, 0.2479, 0.243]], "relaxed_in": "r²SCAN+U (U = 1 eV on V)", "starting_structure": "a guess, made by putting other elements into another crystal's structure, and relaxing or resizing it with learned potentials"}, "ground_state": {"method": "r²SCAN+U", "program": "dft", "energy_above_hull_meV_per_atom": 0, "magnetic_order": "antiferromagnetic"}, "notes_on_the_results": {"notes": ["In the calculated order, spins are parallel out to 3.84 Å, and opposed in all of the V–V pairs at 3.93 Å and in none at 5.43 Å. The real crystal's pattern can be another.", "It isn't an altermagnet, since a translation takes one spin's atoms to the other's, which makes the two spins' bands the same at every k-point. Of the orders that were searched, the best altermagnet lies 36 meV per V higher. That compares the best order of each sort on the structure and k-points of the search's rougher runs, and so leaves out what each gains by relaxing.", "The remaining notes are on the crystal's structure and ground state.", "The crystal's relaxation began in space group Im-3m with 20 atoms in the primitive cell, and didn't keep that symmetry.", "Against the structure on which the magnetic orders were first compared, the lowest one's relaxation strains the crystal by up to 1.5% and shifts atoms by up to 0.14 Å.", "The crystal comes out as a metal with its U, which suits insulators: a U favours moments, and an order of charges or orbitals that would open a gap can be missed."]}}